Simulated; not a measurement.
{"formula": "Na2O2", "space_group": "P-62m", "property": "Pockels effect", "method": {"name": "r²SCAN perturbation theory for χ⁽²⁾, the Raman tensors, the Born charges and the vibrations at Γ, in a clamped cell at 0 K and at low optical frequency", "program": "The DFT code, with our own scripts for combining those by Veithen, Gonze and Ghosez's formula", "known_error": "In our tests on ten bulk crystals with gaps over 1.5 eV in r²SCAN, a main entry was typically 16% from the measured one and 0.6 to 1.3 times it, but three or four times off against films of AlN and GaN, and other entries were rougher."}, "notes": ["r is in Voigt's notation, with x along a and z along c. Symmetry gives the entries that aren't listed, and all change sign in the inverted crystal.", "Each largest value is over all polarisations of the light and directions of the field. The field's sense, which isn't given, is the one that makes r positive, and its parts' signs follow that.", "A field E changes the refractive index n by −n³rE/2.", "The remaining notes are on the crystal's structure and ground state.", "The gap in r²SCAN is typically 20 to 30% too narrow, by our tests."], "structure": {"cell": {"a": 6.156, "c": 4.435}, "sites": [["Na", "3f", 0.2999, 0, 0], ["Na", "3g", 0.6343, 0, 0.5], ["O", "2e", 0, 0, 0.3289], ["O", "4h", "1/3", "2/3", 0.1732]], "relaxed_in": "r²SCAN", "starting_structure": "a measured one from the Crystallography Open Database"}, "values": {"largest_r_pm_per_V": 0.55, "largest_n3r_pm_per_V": 1.79, "largest_n3r_over_the_permittivity_along_the_field_pm_per_V": 0.38, "of_the_largest_r": {"light_polarised": "along a", "field": "along a", "electrons_part_pm_per_V": 0.26, "ions_part_pm_per_V": 0.29, "clamped_permittivity_along_the_field": 4.69, "vibrations_that_give_most": [{"frequency_cm-1": 190, "part_pm_per_V": 0.37, "kinetic_energy": "95% on Na"}, {"frequency_cm-1": 318, "part_pm_per_V": -0.17, "kinetic_energy": "67% on O and 33% on Na"}, {"frequency_cm-1": 340, "part_pm_per_V": -0.11, "kinetic_energy": "61% on O and 39% on Na"}]}, "r_pm_per_V": {"r11": 0.55}, "electrons_parts_pm_per_V": {"r11": 0.26}, "ions_parts_pm_per_V": {"r11": 0.29}, "refractive_indices_for_light_polarised": {"across c": 1.481, "along c": 1.642}}, "ground_state": {"method": "r²SCAN", "program": "dft", "energy_above_hull_meV_per_atom": 0, "magnetic_order": "none"}, "notes_on_the_results": {"notes": ["The electrons' response keeps r²SCAN's own gap, which is about 2.7 eV on its k-mesh, though a mesh can miss the band edges. The cell is clamped, as above its acoustic resonances, so the part that a piezoelectric strain adds is left out.", "The product n³r is largest for about the same light and field as r.", "The ratio of n³r to the clamped permittivity along the field is largest for about the same light and field as r."]}, "run_times": {"this_property": ["r²SCAN DFPT Raman tensors and χ⁽²⁾ with their ground state (12 atoms, 80 k-points, further k-points of its own for the field's response): 33 s on 16 vCPUs (Intel Xeon).", "r²SCAN DFPT Γ-point phonons, permittivity and Born charges with their ground state (12 atoms, 150 k-points, further k-points of its own for the field's response): 34 s on 16 vCPUs (AMD EPYC).", "Together these used 18 vCPU-minutes."]}}